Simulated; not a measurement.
{"formula": "Pd5Cu2", "space_group": "C2/c", "property": "plasma frequency and Fermi velocity", "method": {"name": "r²SCAN", "program": "The DFT code and BoltzTraP2 26.3.1", "known_error": "In our tests on 28 metals, its plasma frequencies missed the measured ones by 13% in the median and were mostly too high, most of all in the magnets Fe and FeSn, at 1.7 and 2.6 times the measured."}, "notes": ["BoltzTraP2 interpolated the bands from 6253 irreducible k-points. The sums over the Fermi surface are at 300 K, without spin–orbit coupling. The plasma frequency is Drude's, unscreened. All electrons are taken to have one mean free path λ, which isn't calculated. Correlations that make electrons heavier are left out.", "These are the figures of the magnetic order that is given, and can change much with that order."], "caution": "The crystal's structure or ground state is in some doubt; see the notes after the results.", "values": {"plasma_frequency_eV": 3.64, "rms_fermi_velocity_1e5_m_per_s": 2.68, "resistivity_times_mean_free_path_1e-16_ohm_m2": 13.4, "lowest_plasma_frequency_eV": 3.14, "highest_plasma_frequency_eV": 4.03, "resistivity_times_mean_free_path_along_best_axis_1e-16_ohm_m2": 11.8, "resistivity_times_mean_free_path_along_worst_axis_1e-16_ohm_m2": 16.5, "spin_polarisation_of_current_percent": 39}, "structure": {"cell": {"a": 12.112, "b": 4.651, "c": 7.011, "beta": 93.34}, "sites": [["Pd", "4e", 0, 0.1817, 0.25], ["Pd", "8f", 0.1366, 0.1756, 0.9624], ["Pd", "8f", 0.215, 0.3327, 0.3219], ["Cu", "8f", 0.0704, 0.3279, 0.6078]], "relaxed_in": "r²SCAN", "starting_structure": "a calculated one from the Alexandria database"}, "ground_state": {"method": "r²SCAN", "program": "dft", "energy_above_hull_meV_per_atom": 34, "magnetic_order": "ferromagnetic", "kind_of_order_is_decided_in_this_method": false}, "notes_on_the_results": {"notes": ["The plasma frequency is 4.03 eV at 10° from [101], 3.70 at 20° from [10−1] and 3.14 along b, with a root mean square of 3.64.", "The resistivity times λ is 11.8 × 10⁻¹⁶ Ω m² at 20° from [101], 12.7 at 10° from [10−1] and 16.5 along b, with a harmonic mean of 13.4.", "The mean plasma frequency is 3.04 eV for the majority spin and 2.01 eV for the minority spin, which add in squares. In these sums the two spins have 0.23 and 0.76 states per eV and atom, with root-mean-square velocities of 4.66 and 1.69 × 10⁵ m/s. With one relaxation time, the current's spin polarisation is 39%, in favour of the majority spin.", "The remaining notes are on the crystal's structure and ground state.", "The magnetic order is undecided, since the lowest states are too close to rank with confidence. DFT often gives a metal weak moments that the real one lacks, so this one's may not be real."]}, "run_times": {"this_property": ["r²SCAN single point with band energies, 42 runs (14 atoms, 480 k-points, spin-polarised): from 33 s (bands at 160 k-points) to 3.0 min (bands at 298 k-points) on 16 vCPUs, summing to 53 min.", "BoltzTraP2, band interpolation and Boltzmann transport, 4 runs (14 atoms, 26 bands): from 17 s (112 irreducible k-points) to 47 s (2,143 irreducible k-points) on 4 vCPUs (AMD EPYC), summing to 1.8 min.", "BoltzTraP2, band interpolation and Boltzmann transport (14 atoms, 26 bands, 6,253 irreducible k-points): 3.5 min on 32 vCPUs (AMD EPYC).", "Together these used 16 vCPU-hours."]}}